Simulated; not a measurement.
{"formula": "Ca9CdO10", "space_group": "C2/m", "property": "point defect", "of": {"defect": "interstitial Cd"}, "method": {"name": "r²SCAN supercell at one k-point, searched from several starting structures in PBEsol, relaxed in VASP, given its energies by single points in our DFT code, corrected for its size, and set against HSE06's band edges", "program": "VASP 6.6.1 for the supercells' structures, with our DFT code for their energies, our DFT code for the band edges and the permittivity, and pydefect 0.10.1 for the correction", "known_error": "This sort of defect wasn't checked systematically, but donors' levels deeper than 0.1 eV were 0.4 eV from measured ones on average, and anion vacancies' 0.6 eV; formation energies were 0.5 eV off for Schottky and Frenkel pairs, nearly all in halides, and a like calculation of neutral oxygen vacancies was 0.8 eV off. All those tests but the oxygen vacancies' had VASP's energies for the supercells, and not our DFT code's. The cells weren't relaxed again in our DFT code, which would usually change the energies only slightly. A capture's relaxation and emission peak are more sensitive to that."}, "notes": ["Charges from +2 to 0 were calculated, in a supercell of 60 atoms whose images lie 9.6 Å apart. There, at one mean-value k-point, away from Γ, VASP relaxed seven defect structures with PBEsol, and then, with r²SCAN, the best at each charge that the defect held. A relaxation stops, often at its first step in the second functional, once it is predicted to gain under 4 meV more in the first or 8 meV in the second, and that gain is counted. One that runs out of steps may have up to 50 meV left. The size correction (after Kumagai and Oba) uses a static permittivity of 14.3.", "O₂ is taken as no richer than at 1000 K and 1 bar, and all else is at 0 K.", "The remaining notes are on the crystal's structure and ground state.", "The gap in r²SCAN is typically 20 to 30% too narrow, by our tests."], "caution": "Some of these results are doubtful; see the notes after them.", "structure": {"cell": {"a": 5.859, "b": 16.909, "c": 5.859, "beta": 109.48}, "sites": [["Ca", "2a", 0, 0, 0], ["Ca", "4g", 0, 0.2006, 0], ["Ca", "4g", 0, 0.4008, 0], ["Ca", "4h", 0, 0.0994, 0.5], ["Ca", "4h", 0, 0.301, 0.5], ["Cd", "2d", 0, 0.5, 0.5], ["O", "4i", 0.2477, 0, 0.7522], ["O", "8j", 0.2481, 0.1006, 0.248], ["O", "8j", 0.2501, 0.1998, 0.75]], "relaxed_in": "r²SCAN", "starting_structure": "a guess, made by putting other elements into another crystal's structure, and relaxing or resizing it with learned potentials"}, "values": {"host_band_gap_eV": 5.09, "stable_charges": [2, 1, 0], "further_charges_may_be_stable": true, "transition_levels": [{"charges": "+2/+1", "above_valence_band_eV": 4.21, "below_conduction_band_eV": 0.88}, {"charges": "+1/0", "above_valence_band_eV": 4.3, "below_conduction_band_eV": 0.79}], "formation_energy_with_fermi_level_at_valence_band_top_eV": {"+2": 0.99, "+1": 5.2, "0": 9.51}, "formation_energy_with_fermi_level_in_mid_gap_eV": 6.08, "growth_for_these_energies": {"favours_the_defect": "most", "chemical_potentials_from_elements_at_0_K_eV": {"Cd": 0.0}, "in_equilibrium_with": ["elemental Cd"]}, "opposite_growth": {"chemical_potentials_from_elements_at_0_K_eV": {"Cd": -1.52}, "in_equilibrium_with": ["O₂ gas at 1000 K and 1 bar", "solid Ca₁₀CdO₁₁ (structure by analogy)", "solid Ca₅CdO₆ from OQMD"], "adds_to_formation_energy_eV": 1.52}, "unpaired_electrons": {"+2": 0, "+1": 1, "0": 0}, "capture_of_a_carrier": {"charge_before": 1, "captures": "hole", "zero_phonon_line_eV": 4.21, "relaxation_energy_eV": null, "mean_phonon_energy_meV": null, "huang_rhys_factor": null, "classical_barrier_to_nonradiative_capture_eV": null, "emission_peak_if_radiative_eV": null, "emission_width_at_300_K_eV": null}}, "ground_state": {"method": "r²SCAN", "program": "our DFT code", "energy_above_hull_meV_per_atom": 0, "magnetic_order": "none"}, "notes_on_the_results": {"notes": ["Aligned by the mean electrostatic potential, HSE06's valence-band top lies 0.70 eV below r²SCAN's, and its conduction-band bottom 0.22 eV above r²SCAN's, whose gap is 4.17 eV with the supercell's settings. Unless it is said below, a deep level stays put while those edges move, so its depth changes by that edge's shift.", "The formation energies and levels are from single points in our DFT code with r²SCAN, at the same k-point, on the structures that VASP relaxed: the perfect cell's and the defect's at charges of +2, +1 and 0. The elements' energies are our DFT code's too, as the chemical potentials are. The structures, the spins, the orbitals that decide which states count and the relaxation that follows a capture are VASP's. So are r²SCAN's own gap and band edges above, and the energy by which the perfect crystal traps a carrier, which therefore compares only roughly with the energies here.", "At a charge of +2, it has 4 O at 2.10 to 2.15 Å and 2 Ca at 2.54 Å. At a charge of +1, with one unpaired electron and 51% of the atoms' spin on one Cd and two O, it has 4 O at 2.21 to 2.26 Å and 4 Ca at 2.53 to 2.56 Å. At a charge of 0, it has 4 O at 2.34 to 2.39 Å and 4 Ca at 2.54 to 2.56 Å.", "At a charge of +1 the defect can capture a hole from the valence-band top, which frees 4.21 eV. The energy that the atoms then give to phonons is too sensitive to the small forces that were left on the initial structure, so it isn't given, and nor is what follows from it. Any error in HSE06's gap passes into these energies. The hole is taken from its band's edge, though by this method it first traps itself in this crystal, by 0.51 eV, which would lower the zero-phonon line by as much.", "No run was made at a negative charge, since the search stops where PBEsol shows no level of the defect's own for more electrons, so such a state isn't ruled out.", "The charge +1 is stable by only 0.05 eV, which is within this method's error, so it may not be stable at all. Each charge's spin was chosen at a k-point that splits degenerate levels, and in PBEsol unless another came close there, so a higher one may be the true one. Only its likeliest places were calculated, so a lower one may have been missed. Only the nearest neighbours are listed, so longer bonds may be left out. HSE06 often makes so wide a gap too narrow, by a few tenths of an eV or, in the widest, by over 2 eV, so levels may lie further from one edge or both than is given, and one just inside the true gap may be missed. The edges' error also passes into the formation energies of charged states, and of those with a shallow or localised carrier."]}, "run_times": {"this_property": ["Our DFT code, r²SCAN single point (20 atoms, 40 k-points): 22 s on 4 vCPUs (Intel Xeon).", "Our DFT code, HSE06 single point with band energies (20 atoms, 24 k-points, bands at 4 k-points): 3.2 min on 16 vCPUs (Intel Xeon).", "Our DFT code, r²SCAN single point with band energies (20 atoms, 75 k-points, bands at 4 k-points): 43 s on 4 vCPUs (Intel Xeon).", "Our DFT code, r²SCAN DFPT Γ-point phonons, permittivity and Born charges with their ground state (20 atoms, 40 k-points, further k-points of its own for the field's response): 29 s on 16 vCPUs (AMD EPYC).", "pydefect, finite-size charge corrections, 9 runs: 3 to 5 s each on 4 vCPUs (AMD EPYC), summing to 31 s.", "Our DFT code, r²SCAN single point, 4 runs (1 k-point): from 17 s (60 atoms) to 39 s (61 atoms, spin-polarised, charged cell) on 4 vCPUs (Intel Xeon), summing to 1.9 min.", "Its runs, timed or not, include those on the perfect crystal, and any on an element, but not those behind its hull of competing phases."]}}